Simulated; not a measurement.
{"formula": "CrSb2S6", "space_group": "C2/m", "property": "Bader charges", "method": {"name": "r²SCAN+rVV10, with Bader's analysis of the density", "program": "our DFT code", "known_error": "In our tests on over 100 crystals, our DFT code's and VASP's mean charges of an element differed by 0.01 e in the median, and by about 0.3 e at most, in perchlorates, where our DFT code's match a calculation with all the electrons."}, "notes": ["Sites are numbered by element in the order of the structure's list, and are given only where an element's atoms differ by 0.05 e or more.", "A Bader charge is not an oxidation state: in a salt it's usually smaller, and in an alloy it also counts how the atoms share the space.", "Our own script averages the atoms' charges, and gives any maximum of the density on a bond between two like atoms of a non-metal or metalloid to those atoms.", "Electrons between the atoms, as in an electride, count as an atom's unless the density has a maximum there.", "The values leave out spin–orbit coupling.", "The remaining notes are on the crystal's structure and ground state.", "Without a U, r²SCAN+rVV10 can turn an insulating sulfide or selenide with moments into a metal, as r²SCAN did GaV₄S₈ in our tests, though most such metals had no gap in HSE06 either.", "r²SCAN+rVV10 can give a metal moments that are too large, or that the real one lacks, and can choose the wrong order."], "caution": "The crystal's structure or ground state is in some doubt; see the notes after the results.", "values": {"mean_charges_e": {"Cr": 1.41, "Sb": 1.57, "S": -0.76}, "charges_of_unlike_sites_e": {"S1": -0.76, "S2": -0.71, "S3": -0.8}, "mean_basin_volumes_Å3": {"Cr": 9.7, "Sb": 15.9, "S": 25.8}}, "structure": {"cell": {"a": 15.557, "b": 3.601, "c": 7.197, "beta": 103.2}, "sites": [["Cr", "2a", 0, 0, 0], ["Sb", "4i", 0.3394, 0, 0.6729], ["S", "4i", 0.1587, 0, 0.074], ["S", "4i", 0.1653, 0, 0.5889], ["S", "4i", 0.5033, 0, 0.7743]], "relaxed_in": "r²SCAN+rVV10", "starting_structure": "a calculated one from the Alexandria database"}, "ground_state": {"method": "r²SCAN+rVV10", "program": "our DFT code", "energy_above_hull_meV_per_atom": 57, "magnetic_order": "antiferromagnetic", "kind_of_order_is_decided_in_this_method": false}, "notes_on_the_results": {"notes": ["The remaining notes are on the crystal's structure and ground state.", "The magnetic order is undecided, since the lowest states are too close to rank with confidence."]}, "run_times": {"this_property": ["Our DFT code, r²SCAN+rVV10 single point with Bader charges (18 atoms, 320 k-points, spin-polarised): 1.9 min on 16 vCPUs (AMD EPYC)."]}}